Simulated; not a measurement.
{"step": "AlH2I* → AlH2* + I*", "face": "NiAl(100)", "about": "Part of a network of reactions for the thermal atomic layer deposition of NiAl on itself. The slab was cut from the crystal at rev-vdW-DF2's lattice (a = 2.881 Å), and is 8.6 Å thick, with its lowest 57% of atoms held and Al outermost. In rev-vdW-DF2 its surface energy is 26% above that of the lowest face that was tried, (110), at chemical potentials midway between those of the film's equilibria with its two neighbouring solids. In rev-vdW-DF2's tests of this slab with Cl, CO and an adatom, a finer k-mesh than the energies' moved an energy of adsorption by up to 0.02 eV (1.4%), a wider cell (where the site was the same) by 0.007 eV (0.4%), and more held layers by 0.03 eV (1.9%), where the percentages are of those energies' mean size.", "method": "Plane-wave PAW DFT in our DFT code. rev-vdW-DF2 made the structures and vibrations, from starts that learned potentials proposed, and r²SCAN+rVV10, optB88-vdW and RPBE are single points on those structures. optB88-vdW is close kin to rev-vdW-DF2, so their agreement shows little, and RPBE has no dispersion, so it binds large fragments too weakly. A star marks what is adsorbed. Each fragment is alone in its cell on a clean face, where a film that grows is crowded and rough. Energies are electronic, with no zero-point energy unless they say so. The slab is Al48Ni36, with its lowest 48 atoms held, in a cell of 1.00 nm² by 25 Å, with a dipole correction. Its k-mesh is 2×2 shifted for structures and 3×3 shifted for energies, which are extrapolated from a Gaussian smearing of 0.2 eV. Each energy had a search for lower electronic states. rev-vdW-DF2's also tested for a magnet, and the other methods have spin only where it found one. Wavenumbers are with the slab held still, so by the reduced mass the stretch of a bond to one of its atoms is too low, by up to about half where that atom is much the lighter. Reactants and products are each at their lowest found, and apart, from runs that aren't among those timed here. Free molecules and solids were relaxed in rev-vdW-DF2 too, in cells and meshes of their own, and each method has one cutoff for them and the slab. Atoms count as bonded within 1.22 times the sum of their covalent radii plus 0.1 Å, and hollows of different stacking aren't told apart.", "search": "The learned potential PET-MAD began 18 scans and 40 guesses with the bonds half made, and refined the lowest, which it also tried at 24 other places. Another learned potential climbed from 32 copies of the lowest tops. DFT tried 4 of the lowest paths, and a lower one may exist. Moves between sites and conformers are taken to be faster than the step. One calculator jumped between all these structures, which is the likely cause of any warning on its trajectory's energy.", "known_errors": ["Against 15 barriers of small molecules on Ru, Rh, Ir and NiAl, derived from measurements (three are those of functionals that match molecular beams, one of them RPBE), the mean absolute error was 0.41 eV (46% of the mean size) in rev-vdW-DF2, 0.50 (55%) in r²SCAN+rVV10, 0.35 (39%) in optB88-vdW and 0.16 (18%) in RPBE. On average rev-vdW-DF2 put the 7 from the gas 0.56 eV (77%) too low, the 5 splittings on the surface 0.29 eV (31%) too low and the 3 recombinations 0.28 eV (22%) too high. In rev-vdW-DF2, 29 differences between them of over 0.2 eV (0.87 on average) were 58% off, and 86% had the right sign. So rev-vdW-DF2 missed our pass mark (0.2 eV and 25%, with differences under 50% off and 85% right in sign). RPBE met it. Trends between faces are barely tested. No measured case had a halogen, a precursor or a large ligand, or was on Mo or a silicide.", "In all 26 whole reactions that were checked against tabulated enthalpies (of metal halides, carbonyls and RuO₄), all four methods put the way from the gaseous precursor to the film too far uphill, by a mean 1.6 to 1.9 eV a molecule (47% to 57% of the mean size). Their spread doesn't show this error, and how it's shared among the steps is unknown.", "A random 162 steps were searched again on PET-MAD alone, about three times as hard and from another seed. In rev-vdW-DF2 its top was over 0.1 eV lower (about 14% of a typical barrier) in 24, and that much higher in 11. Only 10 of the lower ones were converged saddles that lead to the products, and those were at most 0.5 eV lower.", "As a test of the program alone, VASP made r²SCAN+rVV10 single points on the same structures for 1099 steps of smaller fragments without spin. Its barriers differed from our DFT code's by a mean 0.004 eV (0.6% of their mean size), and by at most 0.03."], "outcome": "The top is a saddle that was converged on DFT's forces, with a negative curvature along its mode. DFT relaxations from its two sides gave the structures before and after it. Those could stop at 0.05 eV/Å, so either may be a shelf and no true minimum.", "top_above_the_reactants_eV": {"rev-vdW-DF2": 0.05, "r²SCAN+rVV10": 0.12, "optB88-vdW": 0.06, "RPBE": 0.08, "range": "0.07 eV, of values near zero (0.07 eV without RPBE)"}, "top_above_the_free_molecule_eV": {"rev-vdW-DF2": -2.8, "r²SCAN+rVV10": -3.05, "optB88-vdW": -2.75, "RPBE": -2.02, "range": "1.03 eV, 39% of their mean size (0.30 eV without RPBE)", "signs": "agree"}, "reaction_energy_eV": {"rev-vdW-DF2": -0.3, "r²SCAN+rVV10": -0.29, "optB88-vdW": -0.33, "RPBE": -0.43, "range": "0.14 eV, 41% of their mean size (0.04 eV without RPBE)", "signs": "agree"}, "rates": {"about": "By transition-state theory, at kT/h over the highest in free energy of the top and the two sides, with no tunnelling, diffusion or count of equivalent paths. Where two fragments meet, a constant is per site, and is to be multiplied by both coverages. The adsorbate's atoms vibrate harmonically on a rigid slab, with imaginary modes and those under 50 cm⁻¹ raised to that, which understates the entropy of what is loosely bound.", "°C": [200, 300, 400], "forward": {"rev-vdW-DF2_zero_point_change_to_the_top_eV": 0.0, "rev-vdW-DF2_prefactor_over_the_top_at_300_°C_per_s": "2.0e+12", "log10_rate_constant_per_s": {"rev-vdW-DF2": [11.8, 11.9, 12.0], "r²SCAN+rVV10": [11.1, 11.3, 11.5], "optB88-vdW": [11.8, 11.9, 11.9], "RPBE": [11.5, 11.6, 11.7], "range": [0.7, 0.6, 0.5], "range_without_RPBE": [0.7, 0.6, 0.5]}}, "backward": {"rev-vdW-DF2_zero_point_change_to_the_top_eV": 0.02, "rev-vdW-DF2_prefactor_over_the_top_at_300_°C_per_s": "5.8e+11", "log10_rate_constant_per_s": {"rev-vdW-DF2": [7.8, 8.5, 8.9], "r²SCAN+rVV10": [7.2, 8.0, 8.5], "optB88-vdW": [7.5, 8.2, 8.7], "RPBE": [6.1, 7.1, 7.7], "range": [1.7, 1.4, 1.2], "range_without_RPBE": [0.6, 0.5, 0.4]}}, "from_the_gas": {"about": "Of an ideal gas that is trapped at every collision, and then either leaves or takes this step, on 15 sites a nm².", "collisions_per_site_and_s_at_10_Pa": [6500.0, 5900.0, 5400.0], "log10_chance_per_collision": {"rev-vdW-DF2": [0.0, 0.0, 0.0], "r²SCAN+rVV10": [0.0, 0.0, 0.0], "optB88-vdW": [0.0, 0.0, 0.0], "RPBE": [0.0, 0.0, 0.0], "range": [0.0, 0.0, 0.0], "range_without_RPBE": [0.0, 0.0, 0.0]}}}, "in_rev-vdW-DF2": {"apart": {"AlH2I*": "Al to 4 Al and 1 Ni; H to 1 Al (×2); I to 1 Al", "AlH2*": "Al to 4 Al; H to 1 Al", "I*": "I to 2 Al"}, "along_the_path": {"before": {"eV_against_the_top_on_the_structures_mesh": 0.0, "parting_Al1–I4_Å": 2.98, "bonded": "Al to 4 Al; H to 1 Al (×2); I to 1 Al"}, "top": {"eV_against_the_top_on_the_structures_mesh": 0.0, "parting_Al1–I4_Å": 3.13, "bonded": "Al to 4 Al; H to 1 Al (×2); I to 1 Al"}, "after": {"eV_against_the_top_on_the_structures_mesh": -0.03, "parting_Al1–I4_Å": 3.57, "bonded": "Al to 4 Al; H to 1 Al (×2); I to 2 Al"}}, "at_the_top": {"bonds_to_the_slab_Å": {"Al1–Al(s)": [2.62, 2.75, 2.88, 2.96], "H2–Al(s)": [1.77], "H3–Al(s)": [1.71], "I4–Al(s)": [2.73]}, "own_bonds_Å": {"Al1–H2": 1.77, "Al1–H3": 1.79, "Al1–I4": 3.13}, "bader_charge_e": -1.54, "bader_charges_e": {"Al1": 0.8, "H2": -0.82, "H3": -0.84, "I4": -0.68}, "work_function_eV": {"clean": 4.22, "with_it": 4.27}, "largest_move_of_a_slab_atom_Å": 0.15, "wavenumbers_cm-1": "8i 42 100 140 193 218 555 717 1111 1125 1158 1327", "structure_Å": "Al1 0.00 0.00 1.84; H2 1.75 0.27 1.74; H3 -0.14 1.78 1.67; I4 1.19 -2.81 2.53; Al(s) -0.22 2.02 -0.02; Al(s) -1.86 -0.59 0.09; Al(s) 0.61 -2.19 -0.06; Al(s) 2.23 0.29 0.04"}}, "notes": ["No barrier was sought between the gas and its adsorbed state."], "run_times": ["a search for a fragment's poses with the learned potential PET-MAD (88 atoms): 126 s on 16 vCPUs (AMD EPYC).", "a search for a step's saddles with the learned potential PET-MAD (88 atoms): 790 s on 16 vCPUs (AMD EPYC).", "rev-vdW-DF2 search for a saddle and its ends in our DFT code, with the learned potential PET-MAD choosing the steps, 2 runs (88 atoms): 538 to 800 s each on 16 vCPUs (Intel Xeon).", "rev-vdW-DF2 relaxation of a slab in our DFT code (84 atoms): 53 s on 16 vCPUs (Intel Xeon).", "rev-vdW-DF2 single point on a slab in our DFT code, with a search for lower electronic states, 3 runs (84 to 88 atoms): 25 to 585 s each on 16 vCPUs (AMD EPYC, Intel Xeon).", "r²SCAN+rVV10 single point on a slab in our DFT code, with a search for lower electronic states, 2 runs (84 to 88 atoms): 214 to 248 s each on 16 vCPUs (Intel Xeon).", "optB88-vdW single point on a slab in our DFT code, with a search for lower electronic states, 2 runs (84 to 88 atoms): 37 to 53 s each on 16 vCPUs (AMD EPYC).", "RPBE single point on a slab in our DFT code, with a search for lower electronic states, 2 runs (84 to 88 atoms): 46 to 58 s each on 16 vCPUs (Intel Xeon).", "searches for saddles and their ends with a learned potential, and not DFT (88 atoms): 17 s on one shared H100.", "rev-vdW-DF2 force constants of an adsorbate by finite differences in our DFT code (88 atoms): 690 s on 16 vCPUs (Intel Xeon)."]}